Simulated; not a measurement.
{"formula": "C10H14N2O4S", "space_group": "P-1", "property": "spin–orbit splittings at the band edges", "method": {"name": "r²SCAN with spin–orbit coupling", "program": "dft", "known_error": "In our tests on 11 semiconductors with no atom heavier than tellurium, r²SCAN's split-off energies were typically 5% under the measured ones (in Carrier and Wei, arXiv:cond-mat/0403409), while its gaps are usually too narrow, and its spin splittings have had only one test against measurement (Sakano et al., arXiv:1205.3005)."}, "notes": ["The bands, and so the gap, were made self-consistent with spin–orbit coupling, with no atom moved.", "The crystal has an inversion, which with time reversal keeps every level twofold, so no band's spins are split.", "Coordinates of k are in the reciprocal axes of the conventional cell.", "The remaining notes are on the crystal's structure and ground state.", "In a crystal of molecules, the gap in r²SCAN+rVV10 was typically 35 to 45% narrower than by G₀W₀ in our tests."], "structure": {"cell": {"a": 6.759, "b": 9.152, "c": 10.429, "alpha": 71.15, "beta": 77.8, "gamma": 78.07}, "sites": [["C", "2i", 0.0134, 0.3495, 0.294], ["C", "2i", 0.0145, 0.6659, 0.3111], ["C", "2i", 0.1663, 0.8669, 0.6546], ["C", "2i", 0.2057, 0.5532, 0.2832], ["C", "2i", 0.2198, 0.193, 0.0157], ["C", "2i", 0.2932, 0.5888, 0.132], ["C", "2i", 0.3515, 0.0506, 0.6254], ["C", "2i", 0.3646, 0.5503, 0.3675], ["C", "2i", 0.4358, 0.9392, 0.7308], ["C", "2i", 0.4057, 0.0517, 0.1983], ["H", "2i", 0.045, 0.3628, 0.5794], ["H", "2i", 0.0636, 0.1345, 0.4475], ["H", "2i", 0.1049, 0.334, 0.7446], ["H", "2i", 0.0568, 0.7826, 0.2786], ["H", "2i", 0.085, 0.1416, 0.0753], ["H", "2i", 0.1836, 0.5829, 0.0716], ["H", "2i", 0.1784, 0.3157, 0.9626], ["H", "2i", 0.2972, 0.1286, 0.9429], ["H", "2i", 0.3021, 0.5196, 0.4766], ["H", "2i", 0.332, 0.7069, 0.0971], ["H", "2i", 0.4327, 0.5084, 0.115], ["H", "2i", 0.397, 0.1649, 0.5758], ["H", "2i", 0.4087, 0.6663, 0.3365], ["H", "2i", 0.5, 0.4662, 0.3506], ["O", "2i", 0.0828, 0.5712, 0.7978], ["O", "2i", 0.1593, 0.389, 0.3378], ["O", "2i", 0.3273, 0.9366, 0.2181], ["O", "2i", 0.3586, 0.1892, 0.1043], ["N", "2i", 0.0208, 0.8001, 0.631], ["N", "2i", 0.2003, 0.0101, 0.5821], ["S", "2i", 0.3194, 0.7734, 0.7793]], "relaxed_in": "r²SCAN+rVV10", "starting_structure": "a measured one from the Crystallography Open Database"}, "values": {"r²SCAN_gap_without_the_coupling_eV": 3.33, "r²SCAN_gap_with_the_coupling_eV": 3.33, "valence_top_at": "near k = (−0.21, 0.42, 0.38)", "conduction_bottom_at": "near k = (0, 0.42, 0)", "valence_spin_splitting_meV": 0, "valence_spin_splitting_coefficient_α_eV_Å": 0, "conduction_spin_splitting_meV": 0, "conduction_spin_splitting_coefficient_α_eV_Å": 0}, "ground_state": {"method": "r²SCAN+rVV10", "program": "dft", "energy_above_hull_meV_per_atom": 182, "magnetic_order": "none"}, "notes_on_the_results": {"notes": ["Without the coupling, neither edge is a threefold level that lies clear of the other bands, so no split-off energy is given.", "The remaining notes are on the crystal's structure and ground state.", "Its volume ends 8% smaller than in the measured structure from which it began. The calculation leaves out thermal and zero-point expansion."]}, "run_times": {"this_property": ["r²SCAN single point, 2 runs (62 atoms): 8 s (18 k-points) and 15 s (72 k-points) on 16 vCPUs.", "r²SCAN single point with band energies, 2 runs (62 atoms, 18 k-points): 8 s (bands at 22 k-points) and 35 s (bands at 78 k-points) on 16 vCPUs.", "r²SCAN+SOC single point with band energies (62 atoms, 18 k-points, with a search for the band edges over many further k-points): 22 s on 16 vCPUs (AMD EPYC).", "Together these used 23 vCPU-minutes."]}}